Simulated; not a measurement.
{"formula": "SrO3", "space_group": "Aea2", "property": "Seebeck coefficient against doping and temperature", "of": {"carriers": "holes"}, "method": {"name": "Boltzmann equation at a constant relaxation time, on r²SCAN's bands with spin–orbit coupling", "program": "The DFT code and BoltzTraP2 26.3.1", "known_error": "In our only tests with gaps over 1 eV in r²SCAN, on three oxides and TiCoSb, whose gaps reach 2.2 eV, it fell short of all 14 measured coefficients, typically by a third."}, "notes": ["BoltzTraP2 interpolated the bands from 128 k-points that symmetry leaves distinct, and misses further points near the edges by about 1 meV.", "Each mass is that of one parabolic band with as many holes and the same conductivity or Seebeck coefficient.", "The values without an axis are for grains of all orientations side by side.", "While one sign of carrier conducts, the coefficient depends on how the relaxation time changes with energy, and not on its length. The second set of values has scattering in proportion to the density of states, which in doped crystals missed measurements by more, nearly always falling short, and sometimes had the wrong sign.", "Doping only moves the Fermi level in the static crystal's bands, which is crude at 10²¹ per cm³. Phonon drag and polarons are left out, and whether the crystal can be so doped or so heated isn't calculated.", "The remaining notes are on the crystal's structure and ground state.", "The gap in r²SCAN is typically 20 to 30% too narrow, by our tests."], "caution": "Some of these results are doubtful; see the notes after them.", "values": {"net_doping_per_cm3": [1e+18, 1e+19, 1e+20, 1e+21], "seebeck_coefficient_microvolt_per_K": {"300 K": [593, 395, 206, 66], "600 K": [686, 488, 293, 122], "900 K": [741, 543, 346, 163]}, "seebeck_coefficient_with_scattering_by_density_of_states_microvolt_per_K": {"300 K": [539, 342, 158, 33], "600 K": [628, 430, 236, 71], "900 K": [680, 482, 285, 103]}, "seebeck_coefficient_by_axis_microvolt_per_K": {"a": {"300 K": [592, 394, 205, 67], "600 K": [685, 487, 292, 121], "900 K": [740, 541, 345, 161]}, "b": {"300 K": [592, 395, 205, 65], "600 K": [683, 485, 290, 117], "900 K": [735, 537, 340, 155]}, "c": {"300 K": [595, 397, 208, 68], "600 K": [690, 492, 298, 129], "900 K": [749, 551, 355, 173]}}, "conductivity_over_relaxation_time_1e18_per_ohm_m_s": {"300 K": [0.012, 0.12, 1.2, 11], "600 K": [0.011, 0.11, 1.1, 9.9], "900 K": [0.0098, 0.098, 0.97, 8.8]}, "conductivity_over_relaxation_time_by_axis_1e18_per_ohm_m_s": {"a": {"300 K": [0.011, 0.11, 1.1, 9.4], "600 K": [0.01, 0.1, 0.99, 8.8], "900 K": [0.0088, 0.088, 0.87, 7.8]}, "b": {"300 K": [0.014, 0.14, 1.4, 12], "600 K": [0.013, 0.12, 1.2, 11], "900 K": [0.011, 0.11, 1.1, 9.4]}, "c": {"300 K": [0.012, 0.12, 1.2, 11], "600 K": [0.011, 0.11, 1.1, 10], "900 K": [0.01, 0.1, 0.99, 9.2]}}, "fermi_level_below_the_valence_band_top_eV": {"300 K": [-0.11, -0.05, 0.02, 0.15], "600 K": [-0.29, -0.17, -0.04, 0.13], "900 K": [-0.48, -0.3, -0.12, 0.1]}, "conductivity_mass_in_electron_masses": {"300 K": [2.3, 2.3, 2.3, 2.7], "600 K": [2.5, 2.5, 2.5, 2.8], "900 K": [2.9, 2.9, 2.9, 3.2]}, "seebeck_mass_in_electron_masses": {"300 K": [2.2, 2.2, 2.2, 2.3], "600 K": [2.2, 2.2, 2.2, 2.3], "900 K": [2.3, 2.3, 2.3, 2.3]}, "highest_power_factor_over_relaxation_time_1e10_W_per_m_K2_s": {"300 K": 5.8, "600 K": 15, "900 K": 23}, "doping_at_that_power_factor_per_cm3": {"300 K": 3e+20, "600 K": 7e+20, "900 K": 1e+21}, "seebeck_coefficient_at_that_power_factor_microvolt_per_K": {"300 K": 137, "600 K": 144, "900 K": 163}, "gap_of_these_bands_eV": 2.88}, "structure": {"cell": {"a": 5.862, "b": 6.533, "c": 5.952}, "sites": [["Sr", "4a", 0, 0, 0], ["O", "4a", 0, 0, 0.4729], ["O", "8b", 0.1199, 0.1432, 0.6168]], "relaxed_in": "r²SCAN", "starting_structure": "a calculated one, made by putting other elements into a structure from the Materials Project or the Crystallography Open Database and relaxing it with the learned potential PET-OMat"}, "ground_state": {"method": "r²SCAN", "program": "dft", "energy_above_hull_meV_per_atom": 71, "magnetic_order": "none"}, "notes_on_the_results": {"notes": ["The bands have a gap of 2.88 eV, against a gap of 2.88 eV without spin–orbit coupling.", "Within 0.3 eV of their top, the valence bands have maxima at the zone-boundary point k = (0, 1, 0) (one valley). Here k is in the reciprocal axes of the conventional cell. Valleys with a barrier of under 15 meV between them count as one.", "The highest power factor is sought among the dopings of 10¹⁷ to 10²¹ per cm³ that give the coefficient the carriers' own sign, and leave the Fermi level within 0.5 eV of the gap. At 900 K it is still rising at one of those limits."]}, "run_times": {"this_property": ["r²SCAN+SOC single point with band energies, 2 runs (8 atoms, 96 k-points): 14 s (bands at 68 k-points) and 22 s (bands at 80 k-points) on 16 vCPUs (Intel Xeon).", "BoltzTraP2, band interpolation and Boltzmann transport (8 atoms, 8 bands, 128 irreducible k-points): 5 s on 4 vCPUs (AMD EPYC).", "BoltzTraP2, band interpolation and search for valleys (8 atoms, 8 bands, 128 irreducible k-points): 2 s on 4 vCPUs (AMD EPYC).", "Together these used 10 vCPU-minutes."]}}